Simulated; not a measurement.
{"formula": "Sr3O2Cl2", "space_group": "C2/m", "property": "relaxed structure and formation energy", "method": {"name": "r²SCAN+rVV10", "program": "dft"}, "notes": ["A learned potential took the relaxation's first steps, and DFT finished it. No distortion of lower symmetry was looked for, except any that an order of spins or orbitals brings, so the crystal may be unstable against one.", "The hull is built from a list of measured and predicted phases of these elements, in the same method. Most of those were relaxed by a learned potential and then loosely by DFT, which in a few left the potential's cell as it was.", "A label such as Sr1 counts that element's sites, in the structure's order.", "The formation energy is relative to fcc Sr (ferromagnetic in r²SCAN+rVV10, unlike the real metal; the moments lower that metal by about 8 meV per Sr atom), O₂ molecules and Cl₂ molecules.", "Our list of phases has no other structure of this formula, so none was compared.", "The gap in r²SCAN+rVV10 is typically 20 to 30% too narrow, by our tests."], "structure": {"cell": {"a": 13.772, "b": 4.013, "c": 6.976, "beta": 118.65}, "sites": [["Sr", "2a", 0, 0, 0], ["Sr", "4i", 0.2211, 0, 0.6755], ["O", "4i", 0.1788, 0, 0.304], ["Cl", "4i", 0.4071, 0, 0.1833]], "relaxed_in": "r²SCAN+rVV10", "before_relaxation": {"source": "a calculated one from the Alexandria database", "space_group": "C2/m", "cell": {"a": 13.988, "b": 4.069, "c": 7.089, "beta": 118.39}, "sites": [["Sr", "2a", 0, 0, 0], ["Sr", "4i", 0.2241, 0, 0.6765], ["O", "4i", 0.1774, 0, 0.3051], ["Cl", "4i", 0.4055, 0, 0.1785]]}}, "values": {"formation_energy_eV_per_atom": -2.933, "energy_above_hull_meV_per_atom": 88, "cohesive_energy_eV_per_atom": 4.96, "band_gap_eV": 3.34, "gap_is_direct": false, "least_direct_gap_eV": 3.38, "density_g_per_cm3": 3.59, "volume_Å3_per_atom": 24.17, "magnetic_order": "none", "dimensions_of_bonding": 3, "is_polar": false, "nearest_neighbours_Å": {"Sr–O": 2.36, "Sr–Cl": 2.98}, "neighbours": {"Sr1": "2 O at 2.36 Å (180° apart) and 4 Cl at 2.98 Å [SrO₂Cl₄ octahedron, angles 85 to 95°]", "Sr2": "3 O (1 at 2.37 and 2 at 2.40 Å) and 3 Cl (2 at 3.13 and 1 at 3.23 Å)", "O": "4 Sr (1 at 2.36, 1 at 2.37 and 2 at 2.40 Å)", "Cl": "5 Sr (2 at 2.98, 2 at 3.13 and 1 at 3.23 Å)"}, "shortest_distances_of_other_pairs_Å": {"Sr–Sr": 3.54}, "lowest_mixture_of_other_formulas": [{"formula": "Sr4OCl6", "space_group": "P6_3mc", "share_of_atoms": 0.524, "formation_energy_eV_per_atom": -3.002, "structure_is_from": "the Materials Project"}, {"formula": "SrO", "space_group": "Fm-3m", "share_of_atoms": 0.476, "formation_energy_eV_per_atom": -3.043, "structure_is_from": "the Materials Project"}], "energy_above_that_mixture_meV_per_atom": 88}, "notes_on_the_results": {"notes": ["Through its 2 O and 4 Cl, Sr1 shares edges with 8 Sr, and corners with 6 Sr (Sr–O/Cl–Sr 126 to 172°). Through its 3 O and 3 Cl, Sr2 shares edges with 9 Sr, and corners with 3 Sr (Sr–O/Cl–Sr 126 to 172°).", "The relaxed crystal is itself among the listed phases, one from Alexandria.", "No moments survive from a start with parallel spins.", "The band gap is indirect, from the zone-boundary point k = (0.5, 0.5, 0) to Γ. The least direct gap lies at Γ. Here k is in the reciprocal axes of the conventional cell."], "on_the_method": {"known_error": "On compounds with a large volume per atom in our tests, it missed measured formation enthalpies by 0.06 eV per atom and volumes by 1.7% on average. Its competing phases and elements may have used any of our builds. Put on one zero, their energies agreed within 0.13 meV per atom in nine of ten, but about one magnetic run in fifty ended in another state."}}, "run_times": {"relaxation_and_ground_state": ["The learned potential PET-MAD, first guess at the structure, which DFT may not use (7 atoms): 11 s on 4 vCPUs (Intel Xeon).", "r²SCAN+rVV10 single point, 2 runs (7 atoms): 13 s (243 k-points) and 22 s (48 k-points, spin-polarised) on 4 vCPUs (Intel Xeon).", "r²SCAN+rVV10 relaxation (7 atoms, 48 k-points, 5 steps): 10 s on 4 vCPUs (Intel Xeon).", "r²SCAN+rVV10 single point with band energies (7 atoms, 60 k-points, bands at 117 k-points): 6 s on 16 vCPUs (Intel Xeon).", "r²SCAN+rVV10 single point with band energies (7 atoms, 60 k-points, bands at 27 k-points): 20 s on 4 vCPUs (Intel Xeon).", "Together these used 6.7 vCPU-minutes."]}}